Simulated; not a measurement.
{"material": "amorphous SiO₂/largely crystalline HfO₂ with an oxide layer of 75% Sn and 25% Sr", "family": "dipole layers between amorphous silica and largely crystalline hafnia", "design": {"dopant": "Sr", "codopant": "Sn", "share": 75}, "added_cations_1e14_per_cm2": {"Sn": 5.44, "Sr": 1.81}, "method": "Learned potentials made this structure. NEP89 quenched the two films, and PET-MAD relaxed them, and then, with every mass set to 25 u, melted the middle of the stack at 5000 K, held it at 3200 K for 4.5 ps, cooled it to 1400 K in 9 ps and then to 100 K, and relaxed it. r²SCAN at 500 eV (PAW, Γ point, dipole correction) then relaxed it for up to 12 steps, towards 0.12 eV/Å. Atoms tagged 0 stayed where the potentials put them, and those tagged 2 moved as one body. The undoped stacks' and crystalline oxides' values were calculated beforehand in the DFT code, with the same PAW files. A threshold shift is the vacuum step of a blank, which is the same stack with a layer of HfO₂, less this stack's.", "check_against_measurements": "This method missed its check: for six elements, differences between mean shifts were 0.32 V off, where 0.25 was allowed and predicting no change gives 0.44. That supports a large change's direction, and not its size. The other quantities are unchecked. No measured shift was compared for Sn. Measured with Sr alone, in other stacks: the most negative of five caps of unknown dose (Kirsch et al., Applied Physics Letters, 2008), whose shifts were 0.25 to 0.6 V in size (Sivasubramani et al., VLSI Symposium 2007).", "limits": "There is no silicon channel, gate metal or fixed charge, and the layer was put at the interface by hand. The potentials have no explicit long-range electrostatics. PET-MAD's energies favour large dipoles more than r²SCAN's do, so it probably exaggerates differences between layers. The slab's free faces can set its gap. The melt's height is fixed by an assumed volume for each oxide, which the added thickness mostly repeats.", "note": "This is one small glass. Its step scatters from glass to glass by 0.6 to 1.2 V, depending on the layer, so only the mean of many is a prediction. A state's shares are as the DFT code divides it among the atoms, and another division would give other shares.", "zero_of_the_shifts": "The blank only adds HfO₂ to HfO₂, which should shift nothing, yet its vacuum step lies 0.26 ± 0.05 V from that of the stack with no layer, for an unknown cause. So the zero of these shifts is unsure by about that much, and those from the blank were mostly more negative than the measured ones.", "threshold_shift_of_all_cells_V": {"mean": -0.288, "standard_error": 0.073, "cells": 123, "mean_from_the_stack_with_no_layer": -0.022}, "r2SCAN": {"vacuum_step_hafnia_less_silica_eV": -1.795, "slab_gap_eV": 2.498, "highest_filled_state_shares": {"O": 0.95, "Si": 0.04, "Hf": 0.0, "Sn": 0.0, "Sr": 0.01}, "lowest_empty_state_shares": {"O": 0.6, "Si": 0.02, "Hf": 0.05, "Sn": 0.33, "Sr": 0.0}, "threshold_shift_V": 1.028, "largest_force_left_eV_per_angstrom": 0.104, "dopants": {"Sn": {"effective_coordination_number": 5.24, "oxygen_bond_angstrom": 2.038, "share_of_its_oxygens_on_Si": 0.33, "share_of_its_oxygens_on_Hf": 0.67}, "Sr": {"effective_coordination_number": 5.51, "oxygen_bond_angstrom": 2.517, "share_of_its_oxygens_on_Si": 0.82, "share_of_its_oxygens_on_Hf": 0.36}}, "Si_O_Si_bridges": 40, "oxygens_on_one_Si": 16, "O_O_bonds": 0}, "structure_from_the_learned_potentials": {"cell_angstrom": [10.5, 10.5, 29.0], "elements": "O Si Si O O Si Si O O Si O O O O O O Si Si O O O O O Si O O O O O Si O O Si Si Si O O O O O Si O Si O O Si O Si O O O O O O Si Si Si O Si O Si O O O O O Si Si Si O O O O O Hf O O O O O Hf O Hf O Hf O O O O Hf O O O O O Hf O Hf Hf O Hf O O Hf Hf O O O O Hf O O Hf O O Hf Hf O Hf Hf O Hf Hf O O O Hf O O O O Hf O Hf O O Hf Hf O O O O O O Sn Sn Sn Sn O O O Sn O O O O O Sr O Sr O O O O Sn O", "tags": "1000100101101101111100110000111110100111001011001001100111001011001001112222122121212212112222211222212112121122122112121111112121122112221111111111111111111111111111", "positions_angstrom": [[10.052, 3.116, 12.214], [0.858, 0.258, 6.444], [0.683, 7.931, 6.096], [0.767, 7.976, 7.726], [6.846, 6.644, 14.433], [5.648, 7.048, 6.351], [1.409, 3.101, 6.509], [4.546, 9.271, 11.036], [6.904, 7.275, 5.299], [1.046, 2.462, 12.302], [1.338, 0.866, 12.069], [8.52, 2.298, 7.972], [4.56, 5.211, 13.279], [2.106, 1.285, 16.309], [2.857, 6.079, 7.816], [10.43, 9.24, 12.102], [1.456, 9.756, 11.776], [3.152, 0.089, 16.494], [8.194, 5.062, 11.663], [1.778, 9.324, 10.221], [10.346, 3.455, 6.251], [1.143, 9.414, 5.562], [8.519, 1.032, 13.133], [9.307, 9.033, 10.918], [4.306, 6.373, 5.695], [8.108, 4.556, 6.75], [7.948, 8.412, 7.383], [8.141, 2.042, 5.499], [8.961, 7.491, 11.239], [7.382, 2.436, 9.17], [8.104, 2.054, 10.588], [3.542, 4.277, 9.474], [5.365, 8.064, 10.293], [8.178, 8.204, 5.762], [7.686, 0.981, 11.756], [1.36, 10.481, 7.967], [1.685, 6.778, 5.568], [2.049, 6.239, 10.448], [3.328, 1.552, 9.76], [6.478, 7.127, 11.04], [8.206, 0.493, 6.052], [6.148, 6.028, 7.499], [3.054, 8.366, 14.189], [6.993, 0.261, 7.147], [10.256, 5.583, 13.276], [5.214, 6.222, 14.261], [1.627, 2.932, 8.096], [8.802, 3.104, 6.575], [9.884, 9.307, 9.449], [5.395, 8.51, 7.08], [6.852, 3.969, 9.001], [6.068, 1.505, 9.086], [2.423, 9.011, 12.825], [9.749, 0.4, 6.566], [2.838, 5.842, 6.222], [2.565, 2.978, 9.529], [7.897, 6.36, 10.748], [4.525, 7.732, 14.019], [6.639, 9.308, 7.816], [1.596, 1.596, 5.876], [9.245, 4.444, 12.791], [2.412, 4.269, 5.936], [1.782, 3.182, 11.008], [3.071, 9.556, 15.276], [9.667, 7.594, 5.573], [8.064, 9.692, 5.057], [3.165, 5.915, 9.396], [0.899, 9.18, 8.817], [7.376, 5.182, 8.067], [8.177, 6.094, 9.163], [6.077, 1.078, 11.97], [4.42, 6.981, 9.599], [4.597, 6.583, 22.131], [4.267, 8.333, 23.942], [3.118, 10.083, 23.516], [7.076, 4.833, 23.896], [6.062, 4.854, 20.377], [9.52, 8.336, 23.939], [7.118, 10.087, 21.936], [0.03, 7.879, 16.136], [0.454, 1.333, 22.41], [3.339, 2.978, 18.114], [5.711, 4.832, 22.418], [8.348, 8.345, 19.527], [3.121, 3.083, 23.514], [1.823, 4.839, 23.892], [1.528, 2.944, 13.817], [7.124, 6.577, 21.934], [5.988, 1.467, 20.275], [7.361, 10.127, 19.869], [4.594, 3.083, 22.123], [4.593, 10.086, 22.132], [9.845, 6.587, 22.126], [1.822, 1.333, 23.882], [9.519, 4.839, 23.943], [1.822, 9.998, 19.746], [5.814, 3.293, 18.284], [8.374, 6.584, 23.519], [5.709, 1.336, 22.421], [9.517, 1.329, 23.938], [8.372, 3.084, 23.524], [8.632, 3.128, 18.219], [1.869, 3.087, 21.93], [2.054, 3.093, 19.74], [4.14, 4.842, 17.739], [7.124, 3.084, 21.938], [2.996, 6.829, 17.814], [9.845, 3.087, 22.134], [8.496, 1.326, 20.018], [9.816, 1.412, 18.479], [9.839, 10.084, 22.121], [7.078, 8.333, 23.888], [1.289, 3.045, 15.919], [1.869, 10.08, 21.929], [1.873, 6.583, 21.93], [7.246, 3.231, 19.791], [7.167, 6.529, 19.804], [4.263, 1.338, 23.942], [4.552, 8.299, 18.614], [3.121, 6.582, 23.517], [3.156, 4.964, 19.574], [1.436, 6.436, 16.435], [1.871, 6.626, 19.813], [0.718, 3.023, 18.171], [0.705, 4.774, 20.2], [0.666, 1.347, 20.17], [0.46, 4.838, 22.415], [2.62, 4.628, 16.316], [1.826, 8.335, 23.886], [5.108, 5.721, 15.926], [0.697, 8.341, 20.344], [8.372, 10.083, 23.518], [7.075, 1.338, 23.897], [9.49, 8.481, 17.74], [5.894, 8.293, 20.262], [4.265, 4.829, 23.937], [0.458, 8.337, 22.411], [5.707, 8.335, 22.418], [6.954, 1.261, 15.572], [3.023, 9.756, 17.924], [3.159, 1.185, 19.869], [8.326, 3.896, 14.043], [8.236, 6.406, 17.726], [0.091, 4.854, 16.416], [6.732, 6.9, 16.455], [8.488, 2.106, 14.772], [6.612, 10.165, 16.599], [4.717, 1.58, 18.631], [8.514, 4.994, 19.908], [2.111, 7.112, 14.635], [8.048, 9.976, 11.211], [9.815, 4.806, 18.352], [9.984, 1.968, 16.032], [5.766, 10.163, 18.565], [5.628, 6.487, 18.36], [5.443, 8.503, 16.663], [4.642, 0.79, 16.661], [2.242, 5.406, 12.611], [6.261, 9.159, 9.358], [9.285, 7.644, 13.986], [7.985, 8.608, 16.197], [8.304, 10.439, 17.89], [3.147, 8.312, 20.014], [0.371, 6.647, 18.361], [4.933, 0.632, 10.421], [0.283, 10.02, 18.306]]}, "structure_after_r2SCAN": {"cell_angstrom": [10.5, 10.5, 29.0], "elements": "O Si Si O O Si Si O O Si O O O O O O Si Si O O O O O Si O O O O O Si O O Si Si Si O O O O O Si O Si O O Si O Si O O O O O O Si Si Si O Si O Si O O O O O Si Si Si O O O O O Hf O O O O O Hf O Hf O Hf O O O O Hf O O O O O Hf O Hf Hf O Hf O O Hf Hf O O O O Hf O O Hf O O Hf Hf O Hf Hf O Hf Hf O O O Hf O O O O Hf O Hf O O Hf Hf O O O O O O Sn Sn Sn Sn O O O Sn O O O O O Sr O Sr O O O O Sn O", "tags": "1000100101101101111100110000111110100111001011001001100111001011001001112222122121212212112222211222212112121122122112121111112121122112221111111111111111111111111111", "positions_angstrom": [[9.955, 3.199, 12.179], [0.858, 0.258, 6.444], [0.683, 7.931, 6.096], [0.767, 7.976, 7.726], [6.823, 6.766, 14.103], [5.648, 7.048, 6.351], [1.409, 3.101, 6.509], [4.546, 9.318, 10.99], [6.904, 7.275, 5.299], [0.955, 2.569, 12.201], [1.198, 0.981, 11.948], [8.52, 2.298, 7.972], [4.599, 5.239, 12.943], [1.903, 1.329, 15.928], [2.857, 6.079, 7.816], [10.398, 9.312, 12.014], [1.389, 9.891, 11.668], [3.028, 0.237, 16.131], [8.162, 5.131, 11.59], [1.774, 9.359, 10.178], [10.346, 3.455, 6.251], [1.143, 9.414, 5.562], [8.5, 1.062, 13.101], [9.273, 9.098, 10.836], [4.306, 6.373, 5.695], [8.108, 4.556, 6.75], [7.948, 8.412, 7.383], [8.141, 2.042, 5.499], [8.948, 7.553, 11.134], [7.376, 2.439, 9.152], [8.092, 2.064, 10.57], [3.537, 4.321, 9.494], [5.355, 8.098, 10.268], [8.178, 8.204, 5.762], [7.656, 1.006, 11.73], [1.36, 10.481, 7.967], [1.685, 6.778, 5.568], [2.029, 6.326, 10.4], [3.311, 1.622, 9.818], [6.461, 7.16, 11.02], [8.206, 0.493, 6.052], [6.148, 6.028, 7.499], [3.062, 8.466, 13.9], [6.993, 0.261, 7.147], [10.236, 5.697, 13.177], [5.215, 6.299, 13.891], [1.627, 2.932, 8.096], [8.802, 3.104, 6.575], [9.866, 9.382, 9.387], [5.395, 8.51, 7.08], [6.852, 3.969, 9.001], [6.052, 1.512, 9.072], [2.458, 9.241, 12.635], [9.749, 0.4, 6.566], [2.838, 5.842, 6.222], [2.544, 3.034, 9.509], [7.874, 6.42, 10.683], [4.502, 7.796, 13.652], [6.639, 9.308, 7.816], [1.596, 1.596, 5.876], [9.208, 4.57, 12.721], [2.412, 4.269, 5.936], [1.668, 3.28, 10.907], [3.094, 9.605, 15.025], [9.667, 7.594, 5.573], [8.064, 9.692, 5.057], [3.165, 5.954, 9.388], [0.899, 9.18, 8.817], [7.376, 5.182, 8.067], [8.175, 6.126, 9.118], [6.051, 1.11, 11.973], [4.421, 7.016, 9.568], [4.4, 6.858, 21.7], [4.069, 8.607, 23.511], [2.921, 10.357, 23.085], [6.878, 5.108, 23.464], [5.868, 5.118, 19.943], [9.322, 8.61, 23.508], [6.921, 10.361, 21.505], [-0.048, 8.154, 15.779], [0.257, 1.608, 21.978], [3.092, 3.19, 17.545], [5.514, 5.107, 21.986], [8.182, 8.596, 19.117], [2.924, 3.357, 23.082], [1.626, 5.113, 23.461], [1.497, 3.075, 13.671], [6.927, 6.852, 21.503], [5.778, 1.746, 19.827], [7.196, 10.385, 19.453], [4.397, 3.358, 21.692], [4.395, 10.36, 21.7], [9.648, 6.861, 21.695], [1.625, 1.608, 23.451], [9.322, 5.113, 23.511], [1.656, 10.26, 19.346], [5.578, 3.571, 17.862], [8.177, 6.858, 23.088], [5.512, 1.61, 21.99], [9.32, 1.603, 23.506], [8.175, 3.359, 23.093], [8.447, 3.414, 17.824], [1.672, 3.362, 21.498], [1.904, 3.346, 19.346], [4.017, 5.067, 17.309], [6.927, 3.358, 21.507], [2.852, 7.069, 17.438], [9.648, 3.362, 21.703], [8.288, 1.598, 19.594], [9.644, 1.667, 18.07], [9.641, 10.358, 21.69], [6.88, 8.607, 23.457], [1.308, 3.217, 15.769], [1.672, 10.355, 21.498], [1.676, 6.857, 21.498], [7.048, 3.492, 19.372], [7.015, 6.786, 19.403], [4.066, 1.612, 23.51], [4.392, 8.534, 18.232], [2.924, 6.857, 23.086], [2.986, 5.16, 19.133], [1.297, 6.655, 16.068], [1.72, 6.89, 19.399], [0.56, 3.252, 17.842], [0.526, 5.046, 19.779], [0.489, 1.591, 19.78], [0.262, 5.112, 21.984], [2.528, 4.911, 15.865], [1.628, 8.61, 23.455], [5.052, 5.88, 15.566], [0.521, 8.608, 19.902], [8.175, 10.357, 23.087], [6.878, 1.612, 23.466], [9.389, 8.747, 17.37], [5.731, 8.551, 19.848], [4.068, 5.103, 23.505], [0.261, 8.611, 21.98], [5.51, 8.609, 21.986], [6.79, 1.565, 15.375], [2.897, 9.974, 17.59], [2.993, 1.484, 19.432], [8.247, 4.074, 13.959], [8.108, 6.617, 17.344], [-0.004, 5.058, 16.128], [6.615, 7.124, 16.09], [8.414, 2.28, 14.627], [6.481, 10.368, 16.224], [4.53, 1.831, 18.169], [8.335, 5.243, 19.543], [2.064, 7.258, 14.308], [8.003, 10.0, 11.189], [9.637, 5.082, 17.99], [9.91, 2.14, 15.863], [5.611, 10.407, 18.152], [5.493, 6.74, 17.954], [5.336, 8.715, 16.276], [4.476, 1.007, 16.258], [2.225, 5.411, 12.518], [6.289, 9.153, 9.353], [9.18, 7.79, 13.739], [7.866, 8.822, 15.83], [8.168, 10.665, 17.494], [2.995, 8.546, 19.644], [0.209, 6.923, 17.983], [4.914, 0.684, 10.418], [0.15, 10.297, 17.902]]}, "run_times": ["melt and quench of 2 cells with the learned potential PET-MAD, 64 runs (166 atoms): 2,169 to 5,450 s each on 4 vCPUs (AMD EPYC, Intel Xeon).", "r²SCAN relaxation, 127 runs (166 atoms): 110 to 1,096 s each on 16 vCPUs (AMD EPYC, Intel Xeon).", "HSE06 single point, 4 runs (166 atoms): 696 to 1,161 s each on 16 vCPUs (Intel Xeon)."]}